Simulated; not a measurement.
{"formula": "TiRhGa", "space_group": "P6_3/mmc", "property": "relaxed structure and formation energy", "method": {"name": "r²SCAN", "program": "dft", "known_error": "On alloys and other crystals with few anions or none in our tests, it missed measured formation enthalpies by 0.05 eV per atom and volumes by 1.5% on average. Its competing phases and elements may have used any of our builds. Put on one zero, their energies agreed within 0.13 meV per atom in nine of ten, but about one magnetic run in fifty ended in another state."}, "notes": ["A learned potential took the relaxation's first steps, and DFT finished it. No distortion of lower symmetry was looked for, except any that an order of spins or orbitals brings, so the crystal may be unstable against one.", "The hull is built from a list of measured and predicted phases of these elements, in the same method. Most of those were relaxed by a learned potential and then loosely by DFT, which in a few left the potential's cell as it was.", "In our tests the cohesive energies of 22 transition metals missed by 0.4 eV per atom on average, and a compound carries its elements' errors in proportion.", "The states at the Fermi level are averaged over about 0.1 eV.", "The formation energy is relative to ω-Ti (lower in r²SCAN than its usual form), fcc Rh and α-Ga."], "caution": "Some of these results are doubtful; see the notes after them.", "structure": {"cell": {"a": 4.371, "c": 5.271}, "sites": [["Ti", "2a", 0, 0, 0], ["Rh", "2c", "1/3", "2/3", 0.25], ["Ga", "2d", "1/3", "2/3", 0.75]], "relaxed_in": "r²SCAN", "before_relaxation": {"source": "a calculated one from the Open Quantum Materials Database", "space_group": "P6_3/mmc", "cell": {"a": 4.409, "c": 5.269}, "sites": [["Ti", "2a", 0, 0, 0], ["Rh", "2c", "1/3", "2/3", 0.25], ["Ga", "2d", "1/3", "2/3", 0.75]]}}, "values": {"formation_energy_eV_per_atom": -0.791, "energy_above_hull_meV_per_atom": 19, "cohesive_energy_eV_per_atom": 5.11, "band_gap_eV": 0.0, "states_at_fermi_level_per_eV_per_atom": 0.34, "unenhanced_sommerfeld_coefficient_mJ_per_K2_per_mol_of_atoms": 0.81, "density_g_per_cm3": 8.4, "volume_Å3_per_atom": 14.53, "magnetic_order": "antiferromagnetic", "kind_of_order_is_decided_in_this_method": true, "net_moment_μB_per_formula_unit": 0.0, "dimensions_of_bonding": 3, "is_polar": false, "nearest_neighbours_Å": {"Rh–Ga": 2.52, "Ti–Ti": 2.64}, "neighbours": {"Ti": "2 Ti at 2.64 Å, 6 Rh at 2.85 Å and 6 Ga at 2.85 Å", "Rh": "5 Ga (3 at 2.52 and 2 at 2.64 Å) and 6 Ti at 2.85 Å", "Ga": "5 Rh (3 at 2.52 and 2 at 2.64 Å) and 6 Ti at 2.85 Å"}, "shortest_distances_of_other_pairs_Å": {"Rh–Rh": 3.65, "Ga–Ga": 3.65}, "lowest_mixture_of_other_formulas": [{"formula": "Rh2TiGa", "space_group": "I4/mmm", "share_of_atoms": 0.667, "formation_energy_eV_per_atom": -0.951, "structure_is_from": "OQMD"}, {"formula": "TiGa", "space_group": "P4/mmm", "share_of_atoms": 0.333, "formation_energy_eV_per_atom": -0.527, "structure_is_from": "the Materials Project"}], "energy_above_that_mixture_meV_per_atom": 19}, "notes_on_the_results": {"notes": ["Another structure of this formula, one built by analogy with a form of HfRhGa, in space group P-62m, lies 16 meV per atom below the crystal. That structure has a formation energy of −0.807 eV per atom and 14.8 Å³ per atom, and is listed with 9 atoms in its primitive cell. On its own mesh of k-points, that structure's gap is zero in r²SCAN.", "Only some starts reach its moments, and DFT often gives such a metal moments that the real one lacks, so this one's may not be real.", "In its magnetic order, a distortion shifts atoms by up to 0.02 Å, which is averaged out in the structure that is given."]}, "run_times": {"relaxation_and_ground_state": ["The learned potential PET-MAD, first guess at the structure, which DFT may not use (6 atoms): 12 s on 4 vCPUs (AMD EPYC).", "r²SCAN single point, 17 runs: from 7 s (6 atoms, 648 k-points, light settings) to 33 s (6 atoms, 12×12×12 k-mesh, spin-polarised) on 4 vCPUs (AMD EPYC), summing to 3.9 min.", "r²SCAN single point, 7 runs (spin-polarised): from 14 s (12 atoms, 400 k-points, light settings) to 51 s (24 atoms, 288 k-points, light settings) on 16 vCPUs (AMD EPYC), summing to 3.0 min.", "r²SCAN relaxation, 7 runs: from 9 s (6 atoms, 567 k-points, spin-polarised, 5 steps) to 91 s (12 atoms, 864 k-points, spin-polarised, 6 steps) on 16 vCPUs (AMD EPYC), summing to 3.1 min.", "r²SCAN relaxation (6 atoms, 567 k-points, 5 steps): 11 s on 4 vCPUs (AMD EPYC).", "r²SCAN single point with band energies (12 atoms, 864 k-points, bands at 228 k-points, spin-polarised): 99 s on 16 vCPUs (AMD EPYC).", "Together these used 2.3 vCPU-hours."]}}